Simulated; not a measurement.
{"material": "CuAu(101) on TiN(110) (rock salt structure)", "family": "metal films on conducting carbides and nitrides", "design": {"metal": "CuAu(101)", "substrate": "TiN(110)"}, "interface": "CuAu(101) on TiN(110) (rock salt structure)", "metal_structure": "L1₀", "model": "A clean film on a clean face, at 0 K. It is strained to a common cell with at least six of its atoms to a layer, and never to a smaller one or a multiple of that, even where the two lattices match, so it usually meets the face at many different sites. The work of adhesion is the work to part them, or twice the metal's surface energy if that is less. The contact angle follows from it by the Young–Dupré equation.", "method": "r²SCAN+rVV10 with PAW at 450 eV, in the DFT code. The learned potential PET-MAD searched for the face's reconstruction and the film's placing, and DFT relaxed the lowest that it found, with the ceramic's lower half held and the film's outer layers rigid. There is no dipole correction. Each material's crystal and surface energy, and an insulator's band edges, were calculated once beforehand, and aren't among this design's timed runs.", "check_against_measurements": {"summary": "The work of adhesion was compared with published wetting, mostly read at second hand (Samsonov 1980, Xiao 1996, Nicholas 1998, Frage 2002, and others). Nearly all is of liquid drops, whose works were divided by 0.78, the median ratio of the liquids' measured tensions to the calculated surface energies. Only six pairs on these crystals were scored, too few for a verdict. Changes between Ag, Cu, Co and Ni on TiN were 0.89 J/m² off, against 1.68 for predicting none. The one change of substrate was 2.7 J/m² off, against a single doubtful angle for Co on ZrN, so the least change is supported only for a change of metal. On TiN and TiC, Ag, Cu, Co and Sn came out 0.5 to 1.2 J/m² too high. Pairs that reacted in the laboratory or were disputed were left out, though some are allowed here, such as Co on TiC. The angle was not scored, and the height is unchecked. Those six are all on the rock salt structure. Two that were found later, Cu on Mo₂C and Ag on Ti₂SnC, were missed by 0.1 and 0.2 J/m². The second was calculated to wet fully, so its value is just twice silver's surface energy. The other structures are unchecked, as are films of Sb, Bi and compounds.", "properties": {"work of adhesion": {"bar": "missed, with an error in a change of 1.30 J/m² where at most 0.45 was allowed, on 4 independent changes where 8 were needed", "least_change_taken_as_resolved": "1.5 J/m²"}}}, "warnings": ["The film is perfectly ordered, and none of its elements is let gather at a face. Its contact angle is only formal."], "work_of_adhesion_J_per_m2": 2.32, "work_to_part_J_per_m2": 2.32, "work_to_part_before_sides_relax_J_per_m2": 2.88, "work_to_part_by_PET_MAD_J_per_m2": 1.89, "given_back_as_sides_relax_J_per_m2": {"film": 0.39, "ceramic": 0.16}, "contact_angle_degrees": 49, "metal_surface_energy_J_per_m2": 1.41, "ceramic_surface_energy_mean_of_both_faces_J_per_m2": 3.23, "first_layer_above_highest_ceramic_atom_angstrom": 2.23, "first_layer_to_nearest_ceramic_atom": {"Au–Ti": {"least_angstrom": 2.67, "mean_angstrom": 2.85, "film_atoms": 6, "film_atoms_near_the_least": 5, "near_means_within_angstrom": 0.35}, "Au–N": {"least_angstrom": 2.49, "mean_angstrom": 2.88, "film_atoms": 6, "film_atoms_near_the_least": 2, "near_means_within_angstrom": 0.35}, "Cu–Ti": {"least_angstrom": 2.58, "mean_angstrom": 2.72, "film_atoms": 6, "film_atoms_near_the_least": 6, "near_means_within_angstrom": 0.35}, "Cu–N": {"least_angstrom": 1.99, "mean_angstrom": 2.63, "film_atoms": 6, "film_atoms_near_the_least": 3, "near_means_within_angstrom": 0.35}}, "in_the_top_angstrom_of_a_cell_of_the_bare_face": "1 N and 1 Ti", "area_angstrom2": 75.7, "film_principal_strains": [-0.01, -0.0121], "angle_as_laid_between_film_shortest_in_plane_bond_and_face_shortest_repeat_degrees": 32.2, "k_mesh": [3, 3, 1], "crystals": ["CuAu is indexed in P4/mmm, with a = 2.845 Å, c = 3.533 Å, as DFT relaxed it. It started from the Crystallography Open Database's entry 9004223, which PET-MAD relaxed first."], "structure_relaxed_by_PET_MAD": {"cell_angstrom": [[0.0, 8.45, 0.0], [-8.963, 0.0, 0.0], [0.0, 0.0, 27.518]], "elements": ["Ti", "Ti", "Ti", "Ti", "Ti", "Ti", "N", "N", "N", "N", "N", "N", "Ti", "Ti", "Ti", "Ti", "Ti", "Ti", "N", "N", "N", "N", "N", "N", "Ti", "Ti", "Ti", "Ti", "Ti", "Ti", "N", "N", "N", "N", "N", "N", "Ti", "Ti", "Ti", "Ti", "Ti", "Ti", "N", "N", "N", "N", "N", "N", "Ti", "Ti", "Ti", "Ti", "Ti", "Ti", "N", "N", "N", "N", "N", "N", "Ti", "Ti", "Ti", "Ti", "Ti", "Ti", "N", "N", "N", "N", "N", "N", "Cu", "Cu", "Cu", "Cu", "Cu", "Cu", "Au", "Au", "Au", "Au", "Au", "Au", "Cu", "Cu", "Cu", "Cu", "Cu", "Cu", "Au", "Au", "Au", "Au", "Au", "Au", "Cu", "Cu", "Cu", "Cu", "Cu", "Cu", "Au", "Au", "Au", "Au", "Au", "Au", "Cu", "Cu", "Cu", "Cu", "Cu", "Cu", "Au", "Au", "Au", "Au", "Au", "Au"], "positions_angstrom": [[-4.482, 2.112, 5.639], [-4.482, 6.337, 5.639], [-1.494, 2.112, 5.639], [-1.494, 6.337, 5.639], [-7.469, 2.112, 5.639], [-7.469, 6.337, 5.639], [-4.482, 0.001, 5.5], [-4.482, 4.226, 5.5], [-1.494, 0.001, 5.5], [-1.494, 4.226, 5.5], [-7.469, 0.001, 5.5], [-7.469, 4.226, 5.5], [-5.976, 8.45, 6.86], [-5.976, 4.225, 6.86], [-2.988, 8.45, 6.86], [-2.988, 4.225, 6.86], [-0.001, 8.45, 6.86], [-0.001, 4.225, 6.86], [-5.975, 2.112, 6.949], [-5.975, 6.338, 6.949], [-2.988, 2.112, 6.949], [-2.988, 6.338, 6.949], [-0.0, 2.112, 6.949], [-0.0, 6.338, 6.949], [-4.482, 2.113, 8.447], [-4.482, 6.338, 8.447], [-1.494, 2.113, 8.447], [-1.494, 6.338, 8.447], [-7.469, 2.113, 8.447], [-7.469, 6.338, 8.447], [-4.482, 0.0, 8.447], [-4.482, 4.225, 8.447], [-1.494, 0.0, 8.447], [-1.494, 4.225, 8.447], [-7.469, 0.0, 8.447], [-7.469, 4.225, 8.447], [-5.986, 0.0, 9.965], [-5.986, 4.232, 9.957], [-2.98, -0.0, 9.966], [-2.98, 4.233, 9.961], [-0.003, -0.008, 9.976], [-0.003, 4.229, 9.961], [-5.978, 2.115, 9.938], [-5.978, 6.341, 9.943], [-2.984, 2.115, 9.938], [-2.982, 6.341, 9.944], [0.0, 2.109, 9.958], [0.0, 6.336, 9.954], [-4.484, 2.115, 11.456], [-4.483, 6.35, 11.499], [-1.515, 2.11, 11.513], [-1.477, 6.333, 11.528], [-7.452, 2.11, 11.513], [-7.489, 6.334, 11.527], [-4.482, 8.453, 11.472], [-4.48, 4.234, 11.456], [-1.498, 8.446, 11.508], [-1.499, 4.22, 11.488], [-7.465, 8.446, 11.504], [-7.468, 4.22, 11.484], [-5.944, 8.437, 12.883], [-5.951, 4.262, 12.86], [-3.019, 8.441, 12.884], [-3.016, 4.255, 12.871], [-8.962, 8.466, 12.867], [-8.964, 4.168, 12.853], [-5.96, 2.124, 12.828], [-5.981, 6.348, 12.832], [-3.004, 2.123, 12.836], [-2.98, 6.347, 12.838], [-0.001, 2.105, 12.876], [0.004, 6.306, 12.932], [-4.524, 10.717, 14.312], [-8.992, 10.657, 14.884], [-4.514, 8.259, 15.223], [-9.072, 8.109, 15.434], [-4.494, 4.748, 15.147], [-8.952, 5.733, 14.924], [-6.803, 9.406, 15.341], [-11.239, 9.497, 15.365], [-6.47, 6.604, 15.344], [-11.433, 6.653, 15.279], [-7.03, 12.319, 15.268], [-10.889, 12.358, 15.316], [-6.512, 10.909, 17.549], [-11.009, 10.875, 17.591], [-6.53, 8.046, 17.577], [-10.992, 8.015, 17.546], [-6.509, 5.18, 17.571], [-11.02, 5.281, 17.575], [-4.277, 9.479, 17.526], [-8.741, 9.511, 17.571], [-4.306, 6.629, 17.477], [-8.727, 6.604, 17.515], [-4.238, 12.251, 17.515], [-8.793, 12.279, 17.472], [-3.878, 10.87, 19.802], [-8.36, 10.87, 19.802], [-3.878, 8.053, 19.802], [-8.36, 8.053, 19.802], [-3.878, 5.237, 19.802], [-8.36, 5.237, 19.802], [-6.119, 9.462, 19.802], [-10.6, 9.462, 19.802], [-6.119, 6.645, 19.802], [-10.6, 6.645, 19.802], [-6.119, 12.278, 19.802], [-10.6, 12.278, 19.802], [-5.641, 10.87, 22.018], [-10.123, 10.87, 22.018], [-5.641, 8.053, 22.018], [-10.123, 8.053, 22.018], [-5.641, 5.237, 22.018], [-10.123, 5.237, 22.018], [-3.4, 9.462, 22.018], [-7.882, 9.462, 22.018], [-3.4, 6.645, 22.018], [-7.882, 6.645, 22.018], [-3.4, 12.278, 22.018], [-7.882, 12.278, 22.018]]}, "structure_relaxed_by_DFT": {"cell_angstrom": [[0.0, 8.45, 0.0], [-8.963, 0.0, 0.0], [0.0, 0.0, 27.518]], "elements": ["Ti", "Ti", "Ti", "Ti", "Ti", "Ti", "N", "N", "N", "N", "N", "N", "Ti", "Ti", "Ti", "Ti", "Ti", "Ti", "N", "N", "N", "N", "N", "N", "Ti", "Ti", "Ti", "Ti", "Ti", "Ti", "N", "N", "N", "N", "N", "N", "Ti", "Ti", "Ti", "Ti", "Ti", "Ti", "N", "N", "N", "N", "N", "N", "Ti", "Ti", "Ti", "Ti", "Ti", "Ti", "N", "N", "N", "N", "N", "N", "Ti", "Ti", "Ti", "Ti", "Ti", "Ti", "N", "N", "N", "N", "N", "N", "Cu", "Cu", "Cu", "Cu", "Cu", "Cu", "Au", "Au", "Au", "Au", "Au", "Au", "Cu", "Cu", "Cu", "Cu", "Cu", "Cu", "Au", "Au", "Au", "Au", "Au", "Au", "Cu", "Cu", "Cu", "Cu", "Cu", "Cu", "Au", "Au", "Au", "Au", "Au", "Au", "Cu", "Cu", "Cu", "Cu", "Cu", "Cu", "Au", "Au", "Au", "Au", "Au", "Au"], "positions_angstrom": [[-4.482, 2.112, 5.639], [-4.482, 6.337, 5.639], [-1.494, 2.112, 5.639], [-1.494, 6.337, 5.639], [-7.469, 2.112, 5.639], [-7.469, 6.337, 5.639], [-4.482, 0.001, 5.5], [-4.482, 4.226, 5.5], [-1.494, 0.001, 5.5], [-1.494, 4.226, 5.5], [-7.469, 0.001, 5.5], [-7.469, 4.226, 5.5], [-5.976, 8.45, 6.86], [-5.976, 4.225, 6.86], [-2.988, 8.45, 6.86], [-2.988, 4.225, 6.86], [-0.001, 8.45, 6.86], [-0.001, 4.225, 6.86], [-5.975, 2.112, 6.949], [-5.975, 6.338, 6.949], [-2.988, 2.112, 6.949], [-2.988, 6.338, 6.949], [-0.0, 2.112, 6.949], [-0.0, 6.338, 6.949], [-4.482, 2.113, 8.447], [-4.482, 6.338, 8.447], [-1.494, 2.113, 8.447], [-1.494, 6.338, 8.447], [-7.469, 2.113, 8.447], [-7.469, 6.338, 8.447], [-4.482, 0.0, 8.447], [-4.482, 4.225, 8.447], [-1.494, 0.0, 8.447], [-1.494, 4.225, 8.447], [-7.469, 0.0, 8.447], [-7.469, 4.225, 8.447], [-5.986, -0.01, 9.986], [-5.982, 4.232, 9.978], [-2.976, -0.01, 9.987], [-2.979, 4.232, 9.982], [-0.001, -0.01, 9.991], [-0.0, 4.227, 9.983], [-5.977, 2.111, 9.934], [-5.979, 6.337, 9.939], [-2.986, 2.111, 9.936], [-2.982, 6.337, 9.942], [-0.001, 2.108, 9.954], [-0.001, 6.334, 9.951], [-4.484, 2.119, 11.475], [-4.479, 6.338, 11.487], [-1.514, 2.105, 11.509], [-1.48, 6.332, 11.519], [-7.45, 2.105, 11.506], [-7.485, 6.334, 11.514], [-4.481, 8.451, 11.463], [-4.479, 4.23, 11.454], [-1.499, 8.445, 11.49], [-1.499, 4.218, 11.474], [-7.464, 8.445, 11.487], [-7.466, 4.219, 11.47], [-5.95, 8.421, 12.872], [-5.963, 4.272, 12.859], [-3.013, 8.429, 12.872], [-3.001, 4.257, 12.872], [-8.963, 8.451, 12.869], [-8.965, 4.166, 12.86], [-5.964, 2.116, 12.807], [-5.975, 6.341, 12.831], [-3.004, 2.118, 12.826], [-2.986, 6.342, 12.843], [-0.001, 2.105, 12.873], [0.004, 6.308, 12.914], [-4.533, 10.703, 14.3], [-8.984, 10.633, 14.857], [-4.506, 8.24, 15.206], [-9.071, 8.122, 15.426], [-4.488, 4.764, 15.148], [-8.944, 5.744, 14.903], [-6.773, 9.421, 15.359], [-11.254, 9.506, 15.377], [-6.503, 6.622, 15.313], [-11.403, 6.664, 15.254], [-7.025, 12.321, 15.278], [-10.869, 12.366, 15.314], [-6.533, 10.923, 17.537], [-11.038, 10.891, 17.578], [-6.561, 8.04, 17.569], [-11.017, 8.015, 17.533], [-6.536, 5.196, 17.544], [-11.051, 5.289, 17.551], [-4.304, 9.481, 17.502], [-8.765, 9.523, 17.538], [-4.332, 6.632, 17.417], [-8.753, 6.613, 17.497], [-4.264, 12.262, 17.508], [-8.814, 12.291, 17.461], [-3.871, 10.874, 19.754], [-8.352, 10.874, 19.754], [-3.871, 8.057, 19.754], [-8.352, 8.057, 19.754], [-3.871, 5.241, 19.754], [-8.352, 5.241, 19.754], [-6.111, 9.466, 19.755], [-10.593, 9.466, 19.755], [-6.111, 6.649, 19.755], [-10.593, 6.649, 19.755], [-6.111, 12.282, 19.755], [-10.593, 12.282, 19.755], [-5.634, 10.874, 21.97], [-10.115, 10.874, 21.97], [-5.634, 8.057, 21.97], [-10.115, 8.057, 21.97], [-5.634, 5.241, 21.97], [-10.115, 5.241, 21.97], [-3.393, 9.466, 21.971], [-7.874, 9.466, 21.971], [-3.393, 6.649, 21.971], [-7.874, 6.649, 21.971], [-3.393, 12.282, 21.971], [-7.874, 12.282, 21.971]]}, "run_times": ["search of a film's placings with PET-MAD (120 atoms): 80 s on 16 vCPUs (AMD EPYC).", "r²SCAN+rVV10 relaxation of a slab, 5 runs (48 to 120 atoms): 90 to 608 s each on 16 vCPUs (AMD EPYC, Intel Xeon)."]}